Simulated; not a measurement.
{"case": "N in place of Sb at the interface of InAs on GaSb(001)", "method": "The results below are calculated by density functional theory, and not measured. Each follows the name of its functional. The learned potential PET-MAD relaxed 54 starting structures. From its lowest, r²SCAN in our DFT code (PAW, 500 eV, Gaussian smearing of 0.1 eV) relaxed 4 to 0.02 eV/Å on a shifted 3×3 k-mesh, and gave the listed sites' values on 5×5. The cell keeps the clean superlattice's size. HSE06, also in our DFT code, ran on the whole cell at r²SCAN's structures. Its value is its difference from r²SCAN on 2×2, added to r²SCAN's. Taking that on 2×2 with another shift instead moves the energies and shifts that are given by up to 0.01 eV. Band edges are the bulk crystal's in the same functional, placed in the cell by the potential at its atoms. For the lower density, only each region's lowest site, and any undistorted rival of a distorted one, were relaxed again by r²SCAN in a wider cell, with spin where they had it and values on 3×3. The meshes leave a change of under about 0.03 eV between the densities unresolved. A site has spin only where a moment is given. Nothing has spin–orbit coupling.", "check_against_measurements": "Eight partition energies, of B, P and As between Si or Ge and SiGe and of Be and Zn at junctions on GaAs and InP, were compared with values worked out from measured concentrations, after scaling to the measured alloy where that differed. r²SCAN had the preferred side right in all eight and missed them by 0.05 eV (root mean square), and HSE06 by 0.07 eV, against 0.12 eV for guessing no preference. Arsenic was tested only against Ge, and the values on Si are means over two ordered alloys, of which that with 25% Ge gave P no preference. No measurement tested the segregation energies to the interface itself, the shifts, the offsets, any interstitial, any other dopant or host, or any other sort of junction.", "numerical_checks": "In 13 cases at such junctions, r²SCAN single points in VASP came within 0.02 eV of our DFT code's for one segregation energy each and any shift, and a finer k-mesh moved those by up to 0.02 eV. A longer search found no lower site for that energy. In eight more, with Li, Na, Cu, Br, Tl, Pb, Sc and Cd, r²SCAN in VASP came within 0.03 eV.", "limits": "This is one ordered interface at 0 K, with one dopant atom in each cell. It has no steps, dislocations, vacancies, clusters or second phases, which can dominate a real sample, and nothing tests whether so much of the dopant would dissolve.", "interface": "Calculated figures here are r²SCAN's, unless another method is named. The cell is a coherent (001) superlattice of 32 Å of GaSb and 29 Å of InAs, in the zinc-blende structure, at r²SCAN's lattice constant of GaSb (a = 6.132 Å). The InAs is stretched by 0.4% in the plane. Both interfaces have In–Sb bonds. In r²SCAN the clean cell has no gap on a k-mesh through Γ, so a small shift of the bands can move charge between the layers. The atoms and the period were relaxed in r²SCAN from the ideal lattice's sites. No intermixed or stepped interface was tried, and there are no dislocations.", "definitions": "The segregation energy is that of the cell with N on the lowest site found at the interface, less that with it on the lowest found in one side's interior, both in place of Sb. It is negative where the dopant prefers the interface, which reaches from about 4.1 Å under the boundary to 3.2 Å over it. The boundary is the height at which GaSb, below, meets InAs. The energies in sites count from that lowest site at the interface. Every cell is neutral and has one dopant, so in an interior too the dopants form a sheet. Its carriers can pass to the other side, 1 to 2 nm away, so that reference isn't a bulk crystal's at a set Fermi level. The shift is the rise that the dopant gives to the bands of InAs against those of GaSb, from the electrostatic potential at each side's deep atoms, followed along its slope to the boundary. Only one of the cell's two interfaces is doped. An offset is the edge of InAs less that of GaSb. It wasn't tried in place of Ga, In or As or as an interstitial, where it may lie lower.", "dopant_density_in_1e14_per_cm2": 1.33, "segregation_energy_eV": {"from the interior of GaSb": {"r2SCAN": -0.32, "HSE06": -0.27}}, "band_offset_shift_eV": {"r2SCAN": 0.11, "HSE06": 0.1}, "lowest_site_at_the_interface": {"relaxed_in": "r2SCAN", "place": "the first atomic layer of GaSb", "sort": "in place of Sb", "height_over_the_boundary_A": -0.8, "neighbours": "2 Ga at 2.05 Å and 2 In at 2.30 Å", "replaces_atom": 81}, "band_offsets_eV": {"r2SCAN": {"clean": {"valence": -0.4, "conduction": -0.78}, "doped": {"valence": -0.29, "conduction": -0.67}}, "HSE06": {"clean": {"valence": -0.42, "conduction": -0.88}, "doped": {"valence": -0.32, "conduction": -0.78}}}, "at_a_lower_density_in_r2SCAN": {"dopant_density_in_1e14_per_cm2": 0.66, "segregation_energy_eV": {"from the interior of GaSb": -0.38}, "band_offset_shift_eV": 0.04, "neighbours_at_the_interface": "2 Ga at 2.04 Å and 2 In at 2.30 Å"}, "sites": [{"relaxed_in": "r2SCAN", "place": "the interior of GaSb", "sort": "in place of Sb", "height_over_the_boundary_A": -16.2, "neighbours": "4 Ga at 2.09 Å", "replaces_atom": 41, "counts_as_the_interface": false, "energy_eV": {"r2SCAN": 0.32, "HSE06": 0.27}}, {"relaxed_in": "r2SCAN", "place": "the seventh atomic layer of GaSb", "sort": "in place of Sb", "height_over_the_boundary_A": -10.1, "neighbours": "4 Ga at 2.09 Å", "replaces_atom": 57, "counts_as_the_interface": false, "energy_eV": {"r2SCAN": 0.33}}, {"relaxed_in": "r2SCAN", "place": "the third atomic layer of GaSb", "sort": "in place of Sb", "height_over_the_boundary_A": -3.9, "neighbours": "4 Ga at 2.09 to 2.10 Å", "replaces_atom": 73, "counts_as_the_interface": true, "energy_eV": {"r2SCAN": 0.35}, "band_offset_shift_eV": {"r2SCAN": null}}, {"relaxed_in": "r2SCAN", "place": "the first atomic layer of GaSb", "sort": "in place of Sb", "height_over_the_boundary_A": -0.8, "neighbours": "2 Ga at 2.05 Å and 2 In at 2.30 Å", "replaces_atom": 81, "counts_as_the_interface": true, "energy_eV": {"r2SCAN": 0.0, "HSE06": 0.0}, "band_offset_shift_eV": {"r2SCAN": 0.11, "HSE06": 0.1}}], "change_in_an_electrons_potential_energy": {"about": "In r²SCAN, with the dopant on that lowest site: the median over the other atoms in slices of 4 Å, against the deep atoms of GaSb.", "height_over_the_boundary_A": [-30, -26, -22, -18, -14, -10, -6, -3, 2, 6, 10, 14, 18, 22, 26, 28], "eV": [0.02, 0.01, 0.01, 0.0, -0.01, -0.01, 0.03, 0.03, 0.12, 0.1, 0.08, 0.06, 0.05, 0.04, 0.03, 0.03]}, "why_null": ["For a shift in sites: the doped cell has a partly filled band or bent bands, so that the shift depends on where it's read."], "structures": {"about": "Cartesian positions in Å, both relaxed in r²SCAN. The doped one has the lowest site at the interface, and began from PET-MAD's relaxed structure. Atoms count from 1.", "cell": [[8.672, 0.0, 0.0], [0.0, 8.672, 0.0], [0.0, 0.0, 61.5355]], "boundary_z": 32.34, "clean": ["Sb -0.001 2.169 0.822", "Sb -0.002 6.504 0.822", "Sb 4.335 2.169 0.822", "Sb 4.335 6.505 0.823", "Ga -0.002 0.000 2.342", "Ga -0.001 4.337 2.342", "Ga 4.335 0.001 2.343", "Ga 4.334 4.337 2.342", "Sb 2.166 0.001 3.878", "Sb 2.167 4.337 3.879", "Sb 6.503 0.001 3.879", "Sb 6.503 4.337 3.878", "Ga 2.166 2.169 5.411", "Ga 2.167 6.505 5.411", "Ga 6.503 2.169 5.411", "Ga 6.502 6.505 5.411", "Sb -0.001 2.169 6.945", "Sb -0.001 6.505 6.944", "Sb 4.335 2.169 6.944", "Sb 4.335 6.505 6.945", "Ga -0.001 0.001 8.478", "Ga -0.001 4.337 8.478", "Ga 4.335 0.001 8.478", "Ga 4.335 4.337 8.478", "Sb 2.167 0.001 10.011", "Sb 2.167 4.337 10.012", "Sb 6.503 0.001 10.012", "Sb 6.503 4.337 10.011", "Ga 2.167 2.169 11.545", "Ga 2.167 6.505 11.545", "Ga 6.503 2.169 11.545", "Ga 6.503 6.505 11.545", "Sb -0.001 2.169 13.078", "Sb -0.001 6.505 13.078", "Sb 4.335 2.169 13.078", "Sb 4.335 6.505 13.078", "Ga -0.001 0.001 14.612", "Ga -0.001 4.337 14.612", "Ga 4.335 0.001 14.612", "Ga 4.335 4.337 14.612", "Sb 2.167 0.001 16.145", "Sb 2.167 4.337 16.145", "Sb 6.503 0.001 16.145", "Sb 6.503 4.336 16.145", "Ga 2.167 2.169 17.678", "Ga 2.167 6.505 17.678", "Ga 6.503 2.168 17.679", "Ga 6.503 6.504 17.678", "Sb 0.000 2.168 19.212", "Sb -0.001 6.504 19.212", "Sb 4.335 2.168 19.212", "Sb 4.335 6.504 19.212", "Ga 0.000 0.000 20.745", "Ga 0.000 4.336 20.745", "Ga 4.336 0.000 20.745", "Ga 4.336 4.336 20.745", "Sb 2.168 0.000 22.279", "Sb 2.168 4.336 22.279", "Sb 6.504 0.000 22.279", "Sb 6.504 4.336 22.279", "Ga 2.168 2.168 23.812", "Ga 2.168 6.504 23.812", "Ga 6.504 2.168 23.812", "Ga 6.504 6.504 23.812", "Sb 0.000 2.168 25.345", "Sb 0.000 6.504 25.345", "Sb 4.336 2.168 25.345", "Sb 4.336 6.504 25.345", "Ga 0.000 0.000 26.879", "Ga 0.000 4.336 26.879", "Ga 4.336 0.000 26.879", "Ga 4.336 4.336 26.879", "Sb 2.168 0.000 28.411", "Sb 2.168 4.336 28.412", "Sb 6.504 0.000 28.412", "Sb 6.504 4.336 28.412", "Ga 2.168 2.168 29.947", "Ga 2.168 6.504 29.948", "Ga 6.504 2.168 29.948", "Ga 6.504 6.504 29.948", "Sb 0.000 2.168 31.468", "Sb 0.000 6.504 31.467", "Sb 4.336 2.168 31.467", "Sb 4.336 6.504 31.468", "In 0.000 0.000 33.227", "In 0.000 4.336 33.226", "In 4.336 0.000 33.226", "In 4.335 4.336 33.227", "As 2.168 0.000 34.748", "As 2.167 4.336 34.749", "As 6.504 0.000 34.748", "As 6.504 4.336 34.748", "In 2.168 2.168 36.273", "In 2.168 6.504 36.273", "In 6.504 2.168 36.272", "In 6.503 6.504 36.273", "As -0.001 2.168 37.792", "As 0.000 6.504 37.792", "As 4.336 2.167 37.792", "As 4.336 6.504 37.792", "In 0.000 0.000 39.313", "In -0.001 4.336 39.313", "In 4.336 0.000 39.313", "In 4.336 4.335 39.313", "As 2.168 0.000 40.833", "As 2.168 4.335 40.833", "As 6.504 0.000 40.833", "As 6.503 4.336 40.833", "In 2.168 2.168 42.353", "In 2.168 6.503 42.353", "In 6.504 2.168 42.353", "In 6.504 6.504 42.353", "As 0.000 2.167 43.873", "As 0.000 6.503 43.873", "As 4.336 2.168 43.873", "As 4.336 6.504 43.873", "In 0.000 -0.001 45.393", "In 0.000 4.335 45.392", "In 4.336 0.000 45.393", "In 4.336 4.336 45.393", "As 2.168 0.000 46.912", "As 2.168 4.336 46.913", "As 6.504 0.000 46.913", "As 6.504 4.335 46.912", "In 2.168 2.168 48.432", "In 2.168 6.504 48.433", "In 6.504 2.168 48.433", "In 6.504 6.503 48.432", "As 0.000 2.167 49.952", "As -0.001 6.504 49.952", "As 4.336 2.168 49.952", "As 4.336 6.504 49.953", "In 0.000 -0.001 51.473", "In 0.000 4.336 51.472", "In 4.336 0.000 51.472", "In 4.335 4.336 51.473", "As 2.168 0.000 52.992", "As 2.167 4.336 52.993", "As 6.503 0.000 52.992", "As 6.504 4.336 52.992", "In 2.167 2.167 54.512", "In 2.168 6.504 54.512", "In 6.504 2.168 54.512", "In 6.503 6.504 54.512", "As -0.001 2.168 56.033", "As -0.001 6.504 56.033", "As 4.335 2.168 56.033", "As 4.335 6.504 56.033", "In -0.001 -0.001 57.552", "In -0.001 4.336 57.552", "In 4.335 0.000 57.552", "In 4.334 4.336 57.552", "As 2.167 0.000 59.077", "As 2.167 4.336 59.078", "As 6.503 0.000 59.077", "As 6.503 4.336 59.076", "In 2.167 2.168 60.599", "In 2.167 6.504 60.599", "In 6.503 2.168 60.599", "In 6.502 6.503 60.598"], "doped": ["Sb -0.002 2.164 0.826", "Sb -0.002 6.500 0.826", "Sb 4.334 2.164 0.826", "Sb 4.334 6.500 0.826", "Ga -0.002 -0.004 2.357", "Ga -0.002 4.332 2.357", "Ga 4.334 -0.004 2.357", "Ga 4.334 4.332 2.357", "Sb 2.166 -0.005 3.905", "Sb 2.166 4.331 3.905", "Sb 6.502 -0.005 3.905", "Sb 6.502 4.331 3.905", "Ga 2.165 2.163 5.449", "Ga 2.165 6.499 5.448", "Ga 6.502 2.163 5.449", "Ga 6.502 6.499 5.448", "Sb -0.002 2.162 6.995", "Sb -0.002 6.498 6.993", "Sb 4.334 2.162 6.993", "Sb 4.334 6.498 6.992", "Ga -0.002 -0.007 8.539", "Ga -0.002 4.331 8.539", "Ga 4.334 -0.007 8.536", "Ga 4.334 4.330 8.536", "Sb 2.167 -0.008 10.082", "Sb 2.167 4.331 10.082", "Sb 6.501 -0.007 10.082", "Sb 6.501 4.331 10.082", "Ga 2.167 2.161 11.624", "Ga 2.168 6.497 11.629", "Ga 6.501 2.161 11.624", "Ga 6.500 6.498 11.629", "Sb -0.002 2.162 13.166", "Sb -0.002 6.498 13.170", "Sb 4.334 2.162 13.171", "Sb 4.334 6.498 13.179", "Ga -0.002 -0.005 14.710", "Ga -0.002 4.328 14.710", "Ga 4.334 -0.002 14.720", "Ga 4.334 4.325 14.720", "Sb 2.161 -0.001 16.260", "Sb 2.161 4.326 16.260", "Sb 6.508 -0.001 16.260", "Sb 6.508 4.326 16.260", "Ga 2.155 2.162 17.814", "Ga 2.163 6.498 17.795", "Ga 6.514 2.162 17.814", "Ga 6.506 6.498 17.795", "Sb -0.001 2.164 19.385", "Sb -0.001 6.500 19.345", "Sb 4.335 2.164 19.340", "Sb 4.335 6.499 19.328", "Ga -0.001 -0.026 20.916", "Ga -0.001 4.353 20.916", "Ga 4.335 -0.009 20.872", "Ga 4.335 4.337 20.872", "Sb 2.190 -0.022 22.439", "Sb 2.190 4.352 22.439", "Sb 6.480 -0.022 22.439", "Sb 6.481 4.352 22.439", "Ga 2.172 2.165 23.946", "Ga 2.225 6.501 24.023", "Ga 6.499 2.165 23.945", "Ga 6.446 6.501 24.022", "Sb -0.001 2.167 25.458", "Sb 0.000 6.503 25.467", "Sb 4.336 2.167 25.490", "Sb 4.336 6.503 25.692", "Ga 0.001 -0.003 26.983", "Ga 0.001 4.338 26.982", "Ga 4.337 0.115 27.166", "Ga 4.338 4.219 27.167", "Sb 2.079 0.082 28.614", "Sb 2.079 4.255 28.614", "Sb 6.595 0.082 28.615", "Sb 6.596 4.255 28.615", "Ga 1.688 2.169 30.312", "Ga 2.163 6.505 29.991", "Ga 6.990 2.169 30.312", "Ga 6.507 6.505 29.993", "N 0.000 2.169 31.476", "Sb -0.001 6.506 31.480", "Sb 4.337 2.171 31.355", "Sb 4.335 6.505 31.496", "In 0.001 0.336 32.867", "In 0.001 4.004 32.865", "In 4.338 0.080 33.158", "In 4.338 4.260 33.159", "As 2.090 0.081 34.542", "As 2.089 4.262 34.541", "As 6.585 0.080 34.543", "As 6.585 4.262 34.542", "In 2.156 2.172 36.153", "In 2.078 6.507 35.995", "In 6.516 2.171 36.153", "In 6.594 6.507 35.996", "As 0.000 2.172 37.684", "As 0.000 6.508 37.635", "As 4.336 2.172 37.646", "As 4.336 6.508 37.465", "In 0.000 -0.006 39.176", "In 0.000 4.349 39.176", "In 4.336 -0.044 39.100", "In 4.336 4.387 39.100", "As 2.188 -0.014 40.671", "As 2.189 4.359 40.671", "As 6.484 -0.014 40.670", "As 6.484 4.359 40.670", "In 2.186 2.172 42.183", "In 2.175 6.508 42.220", "In 6.486 2.172 42.183", "In 6.497 6.508 42.220", "As 0.000 2.173 43.703", "As 0.000 6.509 43.739", "As 4.336 2.173 43.738", "As 4.336 6.509 43.755", "In 0.000 0.014 45.256", "In 0.000 4.331 45.256", "In 4.336 0.008 45.274", "In 4.336 4.336 45.274", "As 2.163 0.008 46.797", "As 2.163 4.336 46.797", "As 6.509 0.008 46.797", "As 6.509 4.336 46.797", "In 2.165 2.172 48.332", "In 2.164 6.508 48.324", "In 6.505 2.172 48.332", "In 6.507 6.508 48.324", "As -0.001 2.171 49.866", "As -0.001 6.507 49.861", "As 4.335 2.171 49.861", "As 4.335 6.507 49.854", "In -0.001 0.002 51.394", "In -0.001 4.340 51.394", "In 4.335 0.001 51.390", "In 4.335 4.341 51.389", "As 2.168 0.001 52.924", "As 2.168 4.339 52.924", "As 6.502 0.001 52.924", "As 6.502 4.339 52.924", "In 2.167 2.170 54.454", "In 2.167 6.506 54.456", "In 6.502 2.170 54.454", "In 6.502 6.506 54.456", "As -0.001 2.169 55.988", "As -0.001 6.505 55.989", "As 4.335 2.169 55.989", "As 4.335 6.505 55.990", "In -0.001 0.001 57.519", "In -0.002 4.336 57.519", "In 4.335 0.001 57.520", "In 4.334 4.336 57.520", "As 2.166 -0.001 59.057", "As 2.166 4.335 59.057", "As 6.503 -0.001 59.057", "As 6.503 4.335 59.057", "In 2.166 2.167 60.590", "In 2.166 6.503 60.590", "In 6.502 2.167 60.590", "In 6.502 6.503 60.590"]}, "run_times": ["r²SCAN relaxation in our DFT code, 5 runs (160 atoms): 440 to 542 s each on 16 vCPUs (AMD EPYC, Intel Xeon).", "search of the dopant's sites with the learned potential PET-MAD (160 atoms): 222 s on 16 vCPUs (AMD EPYC).", "r²SCAN single point in our DFT code, 9 runs (160 atoms): 303 to 445 s each on 32 vCPUs (AMD EPYC).", "HSE06 single point in our DFT code, 6 runs (160 atoms): 126 to 508 s each on 60 vCPUs (AMD EPYC, Intel Xeon).", "r²SCAN single point in our DFT code, 6 runs (160 atoms): 92 to 125 s each on 16 vCPUs (AMD EPYC).", "r²SCAN relaxation in our DFT code, 3 runs (320 atoms): 240 to 598 s each on 60 vCPUs (Intel Xeon).", "r²SCAN single point in our DFT code, 3 runs (320 atoms): 348 to 733 s each on 60 vCPUs (AMD EPYC, Intel Xeon).", "r²SCAN band edges of a bulk crystal in our DFT code, 4 runs (2 atoms): 5 to 9 s each on 16 vCPUs (AMD EPYC).", "HSE06 band edges of a bulk crystal in our DFT code, 2 runs (2 atoms): 11 to 12 s each on 16 vCPUs (AMD EPYC)."]}